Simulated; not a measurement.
{"formula": "HfTiSe4", "space_group": "P2/m", "property": "relaxed structure and formation energy", "method": {"name": "r²SCAN+rVV10", "program": "dft", "known_error": "On layered crystals in our tests, it missed measured formation enthalpies by 0.08 eV per atom and volumes by 1.9% on average. Its competing phases and elements may have used one too. Put on one zero, their energies agreed within 0.13 meV per atom in nine of ten, but about one magnetic run in fifty ended in another state."}, "notes": ["A learned potential took the relaxation's first steps, and DFT finished it. No distortion of lower symmetry was looked for, except any that an order of spins or orbitals brings, so the crystal may be unstable against one.", "The values with spin–orbit coupling rest on a further run, with no atom moved. All the others leave it out. The states at the Fermi level that it has with the coupling are averaged over about 0.1 eV.", "The hull is built from a list of measured and predicted phases of these elements, in the same method. Most of those were relaxed by a learned potential and then loosely by DFT, which in a few left the potential's cell as it was.", "In our tests the cohesive energies of 22 transition metals missed by 0.4 eV per atom on average, and a compound carries its elements' errors in proportion.", "A label such as Se1 counts that element's sites, in the structure's order.", "The formation energy is relative to hcp Hf, ω-Ti (lower in r²SCAN+rVV10 than its usual form) and trigonal Se.", "Our list of phases has no other structure of this formula, so none was compared.", "The relaxed crystal is itself among the listed phases, one from the Materials Project."], "caution": "Some of these results are doubtful; see the notes after them.", "structure": {"cell": {"a": 6.129, "b": 3.657, "c": 6.335, "beta": 90.04}, "sites": [["Hf", "1a", 0, 0, 0], ["Ti", "1f", 0, 0.5, 0.5], ["Se", "2m", 0.2472, 0, 0.3429], ["Se", "2n", 0.2543, 0.5, 0.8241]], "relaxed_in": "r²SCAN+rVV10", "before_relaxation": {"source": "a calculated one from the Materials Project", "space_group": "P2/m", "cell": {"a": 6.34, "b": 3.677, "c": 6.358, "beta": 90.06}, "sites": [["Hf", "1a", 0, 0, 0], ["Ti", "1f", 0, 0.5, 0.5], ["Se", "2m", 0.2383, 0, 0.3425], ["Se", "2n", 0.2446, 0.5, 0.8246]]}}, "values": {"formation_energy_eV_per_atom": -1.409, "energy_above_hull_meV_per_atom": 15, "cohesive_energy_eV_per_atom": 5.14, "band_gap_eV": 0.06, "gap_is_direct": false, "least_direct_gap_eV": 0.21, "density_g_per_cm3": 6.34, "volume_Å3_per_atom": 23.66, "magnetic_order": "none", "formation_energy_with_spin_orbit_eV_per_atom": -1.409, "band_gap_with_spin_orbit_eV": 0.0, "states_at_fermi_level_with_spin_orbit_per_eV_per_atom": 0.05, "dimensions_of_bonding": 2, "is_polar": false, "nearest_neighbours_Å": {"Ti–Se": 2.58, "Hf–Se": 2.65}, "neighbours": {"Hf": "6 Se at 2.65 Å [HfSe₆ octahedron]", "Ti": "6 Se at 2.58 Å [TiSe₆ octahedron]", "Se1": "2 Ti at 2.58 Å and 1 Hf at 2.65 Å", "Se2": "1 Ti at 2.58 Å and 2 Hf at 2.65 Å"}, "shortest_distances_of_other_pairs_Å": {"Hf–Hf": 3.66, "Ti–Ti": 3.66, "Hf–Ti": 3.66}, "lowest_mixture_of_other_formulas": [{"formula": "HfSe2", "space_group": "P-3m1", "share_of_atoms": 0.5, "formation_energy_eV_per_atom": -1.545, "structure_is_from": "the Materials Project"}, {"formula": "TiSe2", "space_group": "P-3m1", "share_of_atoms": 0.5, "formation_energy_eV_per_atom": -1.304, "structure_is_from": "the Materials Project"}], "energy_above_that_mixture_meV_per_atom": 15}, "notes_on_the_results": {"notes": ["With a gap as narrow as this crystal's, r²SCAN+rVV10 can put the wrong valley lowest, as it does in Ge.", "Through its 6 Se, Hf shares edges with 2 Hf and 4 Ti. Through its 6 Se, Ti shares edges with 4 Hf and 2 Ti.", "The strongest bonds, judged by their lengths, form layers, and the shortest contact between those is Se–Se at 3.68 Å.", "No lower state came from starting with parallel spins.", "The band gap is indirect, from Γ to the zone-boundary point k = (0.5, 0.5, −0.5). The least direct gap lies at Γ. Here k is in the reciprocal axes of the conventional cell.", "With spin–orbit coupling it has no gap, as the valence and conduction bands overlap by at least 0.10 eV.", "In r²SCAN+rVV10, a gap as narrow as this crystal's is often half the real one, or less."]}, "run_times": {"relaxation_and_ground_state": ["r²SCAN+rVV10 single point, 5 runs (6 atoms): from 10 s (216 k-points, light settings) to 16 s (216 k-points, spin-polarised, light settings) on 4 vCPUs (AMD EPYC), summing to 69 s.", "r²SCAN+rVV10 relaxation, 3 runs (6 atoms): from 11 s (128 k-points, 7 steps) to 18 s (576 k-points, 5 steps) on 16 vCPUs (AMD EPYC), summing to 40 s.", "r²SCAN+rVV10 single point with band energies (6 atoms, 320 k-points, bands at 435 k-points): 14 s on 16 vCPUs (AMD EPYC).", "r²SCAN+rVV10 single point with band energies (6 atoms, 320 k-points, bands at 37 k-points): 15 s on 4 vCPUs (AMD EPYC).", "r²SCAN+rVV10+SOC single point with band energies (6 atoms, 180 k-points, bands at 12 k-points): 26 s on 16 vCPUs (Intel Xeon).", "r²SCAN+rVV10+SOC single point with density of states (6 atoms, 128 k-points, 1,024-point k-mesh for the density of states): 33 s on 16 vCPUs (AMD EPYC).", "Together these used 36 vCPU-minutes."]}}